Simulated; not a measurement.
{"formula": "CrMn3N", "space_group": "Pmn2_1", "property": "Bader charges", "method": {"name": "r²SCAN, with Bader's analysis of the density", "program": "our DFT code", "known_error": "In our tests on over 100 crystals, our DFT code's and VASP's mean charges of an element differed by 0.01 e in the median, and by about 0.3 e at most, in perchlorates, where our DFT code's match a calculation with all the electrons."}, "notes": ["Sites are numbered by element in the order of the structure's list, and are given only where an element's atoms differ by 0.05 e or more.", "A Bader charge is not an oxidation state: in a salt it's usually smaller, and in an alloy it also counts how the atoms share the space.", "Our own script averages the atoms' charges, and gives any maximum of the density on a bond between two like atoms of a non-metal or metalloid to those atoms.", "Electrons between the atoms, as in an electride, count as an atom's unless the density has a maximum there.", "The remaining notes are on the crystal's structure and ground state.", "A non-collinear magnetic order, of which none was calculated, may be lower.", "r²SCAN can give a metal moments that are too large, or that the real one lacks, and can choose the wrong order.", "r²SCAN's large moments on Mn made several metals' volumes over 5% too large in our tests."], "values": {"mean_charges_e": {"Cr": 0.39, "Mn": 0.42, "N": -1.64}, "charges_of_unlike_sites_e": {"Mn1": 0.25, "Mn2": 0.5}, "mean_basin_volumes_Å3": {"Cr": 13.4, "Mn": 12.9, "N": 9.9}}, "structure": {"cell": {"a": 5.724, "b": 4.784, "c": 4.531}, "sites": [["Cr", "2a", 0, 0.1777, 0], ["Mn", "2a", 0, 0.8242, 0.4797], ["Mn", "4b", 0.2504, 0.6905, 0.9772], ["N", "2a", 0, 0.496, 0.7304]], "relaxed_in": "r²SCAN", "starting_structure": "a calculated one from the Alexandria database"}, "ground_state": {"method": "r²SCAN", "program": "our DFT code", "energy_above_hull_meV_per_atom": 92, "magnetic_order": "ferrimagnetic", "kind_of_order_is_decided_in_this_method": false}, "notes_on_the_results": {"notes": ["The remaining notes are on the crystal's structure and ground state.", "Against the structure on which the magnetic orders were first compared, the lowest one's relaxation shifts atoms by up to 0.09 Å."]}, "run_times": {"this_property": ["Our DFT code, r²SCAN single point with Bader charges (10 atoms, 756 k-points, spin-polarised): 88 s on 16 vCPUs (AMD EPYC)."]}}